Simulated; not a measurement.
{"title": "Electromigration barriers: the Pd adatom on PdSi(100)", "crystal": {"formula": "PdSi", "structure": "MnP type", "space group": "Pnma (62)", "r²SCAN conventional cell's edges in Å, and its angles": [5.583, 3.45, 6.13, 90.0, 90.0, 90.0]}, "face": "An ideal cut, bare and relaxed, with no search for a reconstruction or segregation. It has Si outermost. Of this plane's 3 ideal cuts it's the lowest in r²SCAN, at the exact composition. Those cuts are all between whole layers. A face with only part of its top layer wasn't among them, and can be lower.", "method": "Plane-wave PAW DFT, in a periodic slab of 120 atoms, 9.3 Å thick, with its lowest layers held, about 15 Å of vacuum and a dipole correction, at the perfect crystal's lattice at 0 K, with no spin–orbit coupling or zero-point energy. The learned potential PET-MAD proposed the starting structures, and gives none of the values. Structures and vibrations are r²SCAN's, without spin, with 0.25 eV of Gaussian smearing and k-points about 0.23 Å⁻¹ apart. Energies are single points on an interpolated mesh that is twice as fine, extrapolated from 0.15 eV of smearing to none, each with a search for lower electronic and magnetic states at 0.23 Å⁻¹. PBEsol and RPBE take those structures, scaled to their own volumes of the crystal. The smooth cutoff's middle is 390 eV in r²SCAN and 360 eV in the others. In our usual cell, of 90 sites, the defect came too near its own image, so the whole search was repeated in this wider one. Forms or routes that had seemed lower in a narrower cell were then tried in this one by DFT, where they fitted (in runs that aren't listed here). The runs below include every cell's, and our tests of size began from the usual cells. The chemical potentials come from a bulk cell of 96 sites. The vibrations of form 2, form 4, form 5, form 3 and form 7 were run separately, in 57 minutes on an H100, and aren't among its listed runs.", "lab_check": "This method missed its lab check. The main method differed from 11 measured barriers of a metal's own adatom, on faces of Al, Cu, Ir, Rh and W, by 22% on average (9 too high), and gave no value for 1 more. Our limit for passing is 20%. Vacancies, formation energies and compounds' faces are unchecked.", "our_tests": "In r²SCAN, on pure metals, larger slabs moved 47 defects' easiest barriers on average by 5% of their mean size (0.29 eV at most, and 8 by over 10%), their formation energies by 10% (0.22 eV, and 22), and 39 activation energies by 4% (0.28 eV, and 7). Denser k-points moved barriers and activation energies by under 1% on average, and δD's prefactor by up to twofold. Compounds' faces weren't tested so. A search can miss a lower form or route. ", "about": "As this defect travels it carries 1 Pd atom with it. A migration barrier is the highest saddle of the lowest route found on which the defect advances without end, over the lowest form that has the same atoms, which needn't lie on that route. How much it carries depends on its number too, so the activation energy adds its formation energy, with atoms taken from or given to the bulk. That is an effective energy at 300 °C, with the chemical potentials that the bulk's single defects set at the exact composition. δD is its number per area in equilibrium, with its vibrations' entropy, times its diffusion coefficient and an atom's volume, on a terrace with no steps or thermal expansion. Neither δD nor the activation energy is given where it forms for under 0.15 eV in this slab, since a face with so cheap a defect wouldn't stay as it was cut. Rates are from classical harmonic transition-state theory, with the forms in equilibrium with each other, and are poor for barriers under about 0.15 eV. All methods use r²SCAN's vibrations of all the free atoms, in which any mode under 0.3 THz counts as that, but for a saddle's unstable one. Diffusion is that of a walk on the listed hops. A hop with no prefactor of its own takes that of r²SCAN's limiting one, and a form with no vibrations of its own takes the entropy of r²SCAN's lowest. The walk's count of parallel paths can be threefold off. The temperatures stand for a working chip, an accelerated test and the hottest step in making its wiring, at zero pressure. The current's force isn't calculated here. Lengths are in Å, volumes in Å³, charges in e and moments in μB. Bader charges are rough, and are left out where the program found their basins unstable. In r²SCAN the Pd adatom on (100) rests at 0 K as Pd on Si's site and Si adatom, which is 0.20 eV lower, and its barrier counts from there.", "search": {"about": "The potential tried the extra atom's hops, alone and in exchange with a neighbour. The defect could have at most two further misplaced atoms or empty sites, within about 5 Å, and no deeper than 1.6 Å. That width left out its displaced neighbours. A second search, from another seed, went on from the first. It sought no saddle over 7 eV. r²SCAN screened the likely hops by single points, and refined the lowest routes by climbing-image elastic bands.", "on the potential": {"forms": 21, "elastic bands": 709}, "in r²SCAN": {"single points": 32, "relaxations": 8, "elastic bands": 7}}, "supercell": [[13.8002, 0.0, 0.0], [6.9001, 12.2611, 0.0], [0.0, 0.0, 24.0]], "top layers of the clean face, in r²SCAN": {"Si": {"mean Bader charge": 0.56}, "Pd": {"mean Bader charge": -0.72}}, "forms, with energies over each method's lowest": [{"form": 1, "energy, eV": {"r²SCAN": 0.0, "PBEsol": 0.0, "RPBE": 0.0}, "in r²SCAN": {"parts": [{"part": "Pd on Si's site", "site's depth under the top": 0.0, "neighbours": {"Si": "1 at 2.39, 1 at 2.41, 1 at 2.51, 1 at 2.59", "Pd": "1 at 2.71, 1 at 2.78, 1 at 2.84, 1 at 3.02"}, "Bader charge": -0.46}, {"part": "Si adatom", "height over the top": 0.57, "straight beneath": "Si, 2.5 down", "neighbours": {"Si": "1 at 2.36, 1 at 2.52", "Pd": "1 at 2.48, 1 at 2.51, 1 at 2.76, 1 at 2.90"}, "Bader charge": 0.3}], "dumbbell": "Si and Pd share Si's site, 2.51 Å apart.", "the parts' distances from each other, from an antisite's lattice site": [1.62], "other atoms far off any site, with that distance": [["Si", 1.62], ["Pd", 1.06], ["Pd", 1.06]], "structure": {"elements, in order": "Si24Pd32Si32Pd33", "positions": [[14.6627, 5.6875, 7.4988], [2.5875, 2.6223, 8.3258], [14.6627, 3.5083, 10.2904], [4.3126, 5.6875, 7.4988], [6.0376, 2.6223, 8.3258], [4.3126, 3.5083, 10.2904], [18.1127, 11.818, 7.4988], [6.0376, 8.7528, 8.3258], [18.1127, 9.6388, 10.2904], [7.7626, 5.6875, 7.4988], [9.4876, 2.6223, 8.3258], [7.7626, 3.5083, 10.2904], [7.7626, 11.818, 7.4988], [9.4876, 8.7528, 8.3258], [7.7626, 9.6388, 10.2904], [11.2126, 5.6875, 7.4988], [12.9377, 2.6223, 8.3258], [11.2126, 3.5083, 10.2904], [11.2126, 11.818, 7.4988], [12.9377, 8.7528, 8.3258], [11.2126, 9.6388, 10.2904], [14.6627, 11.818, 7.4988], [16.3877, 8.7528, 8.3258], [14.6627, 9.6388, 10.2904], [2.5875, 4.2367, 6.5], [14.6627, 1.8939, 6.5331], [16.3877, 4.9591, 9.2916], [0.8625, 1.1714, 9.3247], [6.0376, 4.2367, 6.5], [4.3126, 1.8939, 6.5331], [6.0376, 4.9591, 9.2916], [4.3126, 1.1714, 9.3247], [6.0376, 10.3672, 6.5], [18.1127, 8.0244, 6.5331], [19.8377, 11.0896, 9.2916], [4.3126, 7.3019, 9.3247], [9.4876, 4.2367, 6.5], [7.7626, 1.8939, 6.5331], [9.4876, 4.9591, 9.2916], [7.7626, 1.1714, 9.3247], [9.4876, 10.3672, 6.5], [7.7626, 8.0244, 6.5331], [9.4876, 11.0896, 9.2916], [7.7626, 7.3019, 9.3247], [12.9377, 4.2367, 6.5], [11.2126, 1.8939, 6.5331], [12.9377, 4.9591, 9.2916], [11.2126, 1.1714, 9.3247], [12.9377, 10.3672, 6.5], [11.2126, 8.0244, 6.5331], [12.9377, 11.0896, 9.2916], [11.2126, 7.3019, 9.3247], [16.3877, 10.3672, 6.5], [14.6627, 8.0244, 6.5331], [16.3877, 11.0896, 9.2916], [14.6627, 7.3019, 9.3247], [2.5909, 0.399, 11.1829], [14.7655, 5.6351, 13.2182], [2.5872, 2.758, 13.8771], [6.0382, 0.4094, 11.1611], [4.3915, 5.7455, 13.1209], [6.0392, 2.4604, 14.0066], [4.4573, 3.4491, 15.9015], [6.0377, 6.5489, 11.1644], [18.0547, 11.814, 13.1678], [6.0381, 8.8636, 13.981], [18.116, 9.7402, 15.7985], [9.4854, 0.399, 11.1828], [7.684, 5.7459, 13.1207], [9.4912, 2.7592, 13.8765], [7.6211, 3.4508, 15.9012], [9.4965, 6.5726, 11.1656], [7.8216, 11.8141, 13.1686], [9.5021, 8.7566, 14.0034], [7.7609, 9.7412, 15.7983], [12.9381, 0.433, 11.148], [11.1102, 5.6359, 13.2187], [12.9387, 2.2275, 14.0083], [9.851, 2.8501, 16.3646], [12.9378, 6.4871, 11.2269], [11.2383, 11.8287, 13.1656], [12.9386, 8.6861, 14.0074], [11.2544, 9.5727, 15.8457], [16.3795, 6.5721, 11.1659], [14.6382, 11.8289, 13.1672], [16.3748, 8.757, 14.0032], [14.6217, 9.5732, 15.8448], [16.0265, 2.8519, 16.3648], [2.6403, 4.2437, 12.0078], [14.6532, 1.884, 12.0939], [16.8015, 5.071, 14.9104], [1.0845, 1.1828, 14.922], [6.0379, 4.1971, 12.106], [4.326, 1.8758, 12.085], [6.0384, 4.9335, 14.93], [4.1509, 1.2618, 14.8918], [6.0382, 10.3963, 12.0725], [18.1242, 8.0382, 12.0817], [19.838, 11.1699, 14.8701], [4.3591, 7.5055, 14.8808], [9.4354, 4.2441, 12.0074], [7.7506, 1.8757, 12.085], [9.0761, 5.0721, 14.9086], [7.9282, 1.2628, 14.8916], [9.5165, 10.3292, 12.0824], [7.7515, 8.038, 12.0816], [9.5872, 11.0485, 14.9068], [7.7172, 7.5061, 14.8811], [12.9378, 4.2271, 12.2282], [11.2235, 1.884, 12.0939], [11.5499, 3.964, 14.8931], [10.9931, 1.1826, 14.9218], [12.9389, 10.3489, 12.0862], [11.2425, 7.9979, 12.1054], [12.9369, 11.0347, 14.9016], [11.1508, 7.3414, 14.8876], [16.3582, 10.3292, 12.0823], [14.6335, 7.9974, 12.1052], [16.2908, 11.0483, 14.9069], [14.7269, 7.3415, 14.8869], [14.3274, 3.9638, 14.8932]]}}}, {"form": 2, "energy, eV": {"r²SCAN": 0.05, "PBEsol": 0.22, "RPBE": 0.04}, "in r²SCAN": {"parts": [{"part": "Si vacancy", "site's depth under the top": 0.0}, {"part": "Si adatom", "height over the top": 0.57, "straight beneath": "Si, 2.4 down", "neighbours": {"Si": "1 at 2.31, 1 at 2.48", "Pd": "1 at 2.39, 1 at 2.60"}}, {"part": "Pd adatom", "height over the top": 0.59, "straight beneath": "Si, 2.4 down", "neighbours": {"Si": "1 at 2.35, 1 at 2.40, 1 at 2.42", "Pd": "1 at 2.70, 1 at 2.80"}}], "dumbbell": "Pd and Si share Si's site, 2.42 Å apart.", "the parts' distances from each other": [2.04, 5.68, 4.06], "other atoms far off any site, with that distance": [["Si", 1.32]], "its vibrations' entropy over form 1's, in k": 1.0, "its share of these defects at 300 °C": 0.42}}, {"form": 3, "energy, eV": {"PBEsol": 0.17, "RPBE": 0.08}, "in r²SCAN": {"parts": [{"part": "Pd on Si's site", "site's depth under the top": 0.0}, {"part": "Si adatom", "height over the top": -0.26, "straight beneath": "no atom", "neighbours": {"Pd": "1 at 2.33, 1 at 2.40, 1 at 2.41, 1 at 2.49", "Si": "1 at 2.64"}}], "the parts' distances from each other, from an antisite's lattice site": [1.71], "other atoms far off any site, with that distance": [["Pd", 1.49], ["Si", 1.49], ["Si", 1.42], ["Pd", 1.23], ["Pd", 1.13], ["Pd", 0.8]], "its vibrations' entropy over form 1's, in k": 2.8, "its share of these defects at 300 °C": 0.36}}, {"form": 4, "energy, eV": {"r²SCAN": 0.2, "PBEsol": 0.07, "RPBE": 0.17}, "in r²SCAN": {"parts": [{"part": "Pd adatom", "height over the top": 0.58, "straight beneath": "no atom", "neighbours": {"Si": "2 at 2.36, 1 at 2.44", "Pd": "1 at 2.69, 1 at 2.78"}}], "dumbbell": "Pd and Si share Si's site, 2.36 Å apart.", "other atoms far off any site, with that distance": [["Si", 1.47]], "its vibrations' entropy over form 1's, in k": -1.0}}, {"form": 5, "energy, eV": {"r²SCAN": 0.21, "PBEsol": 0.15, "RPBE": 0.15}, "in r²SCAN": {"parts": [{"part": "Pd adatom", "straight beneath": "Si, 2.4 down", "neighbours": {"Si": "1 at 2.35, 1 at 2.41, 1 at 2.44", "Pd": "1 at 2.72, 1 at 2.86, 1 at 2.95"}}], "dumbbell": "Pd and Si share Si's site, 2.41 Å apart.", "other atoms far off any site, with that distance": [["Si", 1.24]], "its vibrations' entropy over form 1's, in k": 0.7, "its share of these defects at 300 °C": 0.01}}, {"form": 6, "energy, eV": {"r²SCAN": 0.38, "PBEsol": 0.26, "RPBE": 0.38}, "in r²SCAN": {"parts": [{"part": "Pd on Si's site", "site's depth under the top": 0.0}, {"part": "Si adatom", "height over the top": 0.57, "straight beneath": "Si, 3.2 down", "neighbours": {"Pd": "2 at 2.31, 2 at 2.48"}}], "the parts' distances from each other, from an antisite's lattice site": [2.25]}}, {"form": 7, "energy, eV": {"PBEsol": 0.21, "RPBE": 0.3}, "in r²SCAN": {"parts": [{"part": "Pd adatom", "height over the top": 0.7, "straight beneath": "Si, 2.5 down", "neighbours": {"Si": "2 at 2.30, 1 at 2.52", "Pd": "2 at 2.79, 1 at 2.81"}}], "its vibrations' entropy over form 1's, in k": 2.9}}], "hops, with energies likewise": [{"hop": 1, "from form": 5, "to form": 4, "moves": ["Si goes 1.05 Å, from off the sites to Si's site"], "saddle, eV": {"PBEsol": 0.21, "RPBE": 0.27}}, {"hop": 2, "from form": 4, "to form": 7, "moves": ["Si goes 1.39 Å, from off the sites to Si's site"], "saddle, eV": {"PBEsol": 0.22}, "r²SCAN Vineyard prefactor from form 1, THz": 19.0}, {"hop": 3, "from form": 4, "to form": 6, "moves": ["Pd goes 1.43 Å, from off the sites to Si's site"], "saddle, eV": {"r²SCAN": 0.44}, "r²SCAN Vineyard prefactor from form 1, THz": 1.8}, {"hop": 4, "from form": 4, "to form": 5, "moves": ["Pd goes 2.83 Å, from Pd's site to Pd's site", "Pd goes 2.73 Å, from Pd's site to off the sites", "Pd goes 2.64 Å, from off the sites to Pd's site", "Si goes 1.25 Å, from Si's site to off the sites", "Si goes 1.46 Å, from off the sites to Si's site"], "r²SCAN Vineyard prefactor from form 1, THz": 9.6, "note": "To within 0.15 Å, its saddle is also that of hop 5, and they share its rate in the diffusion."}, {"hop": 5, "from form": 5, "to form": 3, "moves": ["Pd goes 1.95 Å", "Si goes 1.68 Å, from Si's site to off the sites", "Pd goes 1.62 Å, from Pd's site to Si's site", "Si goes 1.46 Å, from Si's site to off the sites", "Pd goes 1.42 Å, from Pd's site to off the sites"], "note": "To within 0.15 Å, its saddle is also that of hop 4, and they share its rate in the diffusion."}], "directions": {"along [010]": {"the hops in one period of r²SCAN's route, each in some orientation and sense": [2, 2, 3, 3], "limiting hop": {"r²SCAN": 2, "PBEsol": 3, "RPBE": 3}, "form 1 isn't on this route, whose barrier from its own lowest form is, in eV": {"r²SCAN": 0.25, "PBEsol": 0.26, "RPBE": 0.26}, "activation energy, with its formation, eV": {"r²SCAN": 0.8}, "rates": {"r²SCAN unstable mode, i THz": 2.0, "r²SCAN Vineyard prefactor from form 1, in the fixed cell, THz": 19.0, "prefactor in a method with another limiting hop or lowest form, from r²SCAN's vibrations of those, as used, THz": {"PBEsol": 1.8, "RPBE": 1.8}, "log10 of the passages over one such saddle each way, per second, over the number of defects in the lowest form": {"100 °C": {"r²SCAN": 7.2, "PBEsol": 7.8, "RPBE": 6.4, "spread": 1.4}, "300 °C": {"r²SCAN": 9.3, "PBEsol": 9.3, "RPBE": 8.4, "spread": 0.9}, "400 °C": {"r²SCAN": 9.9, "PBEsol": 9.8, "RPBE": 9.0, "spread": 0.9}}}, "log10 of the defect's own diffusion coefficient at 300 °C, in cm²/s": {"r²SCAN": -7.6, "PBEsol": -6.3, "RPBE": -7.8}, "limiting saddle, in r²SCAN": {"moving atoms": [{"element": "Si", "off the straight line": 0.08, "neighbours": {"Pd": "1 at 2.31, 1 at 2.32, 1 at 2.43, 1 at 2.92", "Si": "1 at 2.82"}, "Bader charge": 0.72}], "structure": {"elements, in order": "Si24Pd32Si32Pd33", "positions": [[14.6627, 5.6875, 7.4988], [2.5875, 2.6223, 8.3258], [14.6627, 3.5083, 10.2904], [4.3126, 5.6875, 7.4988], [6.0376, 2.6223, 8.3258], [4.3126, 3.5083, 10.2904], [18.1127, 11.818, 7.4988], [6.0376, 8.7528, 8.3258], [18.1127, 9.6388, 10.2904], [7.7626, 5.6875, 7.4988], [9.4876, 2.6223, 8.3258], [7.7626, 3.5083, 10.2904], [7.7626, 11.818, 7.4988], [9.4876, 8.7528, 8.3258], [7.7626, 9.6388, 10.2904], [11.2126, 5.6875, 7.4988], [12.9377, 2.6223, 8.3258], [11.2126, 3.5083, 10.2904], [11.2126, 11.818, 7.4988], [12.9377, 8.7528, 8.3258], [11.2126, 9.6388, 10.2904], [14.6627, 11.818, 7.4988], [16.3877, 8.7528, 8.3258], [14.6627, 9.6388, 10.2904], [2.5875, 4.2367, 6.5], [14.6627, 1.8939, 6.5331], [16.3877, 4.9591, 9.2916], [0.8625, 1.1714, 9.3247], [6.0376, 4.2367, 6.5], [4.3126, 1.8939, 6.5331], [6.0376, 4.9591, 9.2916], [4.3126, 1.1714, 9.3247], [6.0376, 10.3672, 6.5], [18.1127, 8.0244, 6.5331], [19.8377, 11.0896, 9.2916], [4.3126, 7.3019, 9.3247], [9.4876, 4.2367, 6.5], [7.7626, 1.8939, 6.5331], [9.4876, 4.9591, 9.2916], [7.7626, 1.1714, 9.3247], [9.4876, 10.3672, 6.5], [7.7626, 8.0244, 6.5331], [9.4876, 11.0896, 9.2916], [7.7626, 7.3019, 9.3247], [12.9377, 4.2367, 6.5], [11.2126, 1.8939, 6.5331], [12.9377, 4.9591, 9.2916], [11.2126, 1.1714, 9.3247], [12.9377, 10.3672, 6.5], [11.2126, 8.0244, 6.5331], [12.9377, 11.0896, 9.2916], [11.2126, 7.3019, 9.3247], [16.3877, 10.3672, 6.5], [14.6627, 8.0244, 6.5331], [16.3877, 11.0896, 9.2916], [14.6627, 7.3019, 9.3247], [2.5844, 0.4285, 11.1702], [14.6931, 5.604, 13.2253], [2.5894, 2.5012, 13.9606], [14.564, 4.0225, 15.8292], [6.0468, 0.3977, 11.1722], [4.3544, 5.6931, 13.1179], [6.0727, 2.6361, 13.9528], [4.6293, 3.4775, 15.948], [6.0444, 6.552, 11.1643], [18.0782, 11.8119, 13.1732], [6.0396, 8.757, 13.9979], [18.0751, 9.6523, 15.7958], [9.4935, 0.3997, 11.1715], [7.7816, 5.7103, 13.1761], [9.4814, 2.6244, 13.9739], [7.7775, 3.5259, 15.8234], [9.4816, 6.5544, 11.1678], [7.7274, 11.8411, 13.1602], [9.4738, 8.8136, 13.9957], [7.7533, 9.6929, 15.7961], [12.9176, 0.4143, 11.1711], [11.1424, 5.7371, 13.1], [12.8983, 2.6684, 14.0015], [11.1038, 3.4392, 15.8823], [12.931, 6.5478, 11.1691], [11.2634, 11.804, 13.1854], [12.9681, 8.6945, 14.0113], [11.2341, 9.7288, 15.7512], [16.3898, 6.5212, 11.1816], [14.6807, 11.8309, 13.1385], [16.3722, 8.6953, 13.9925], [14.6953, 9.5306, 15.8597], [2.5909, 4.1785, 12.1044], [14.641, 1.8888, 12.0713], [16.6077, 4.9382, 14.8771], [6.0814, 4.2134, 12.057], [4.3322, 1.8769, 12.0878], [6.0631, 4.9985, 14.859], [4.3992, 1.2322, 14.8761], [6.0158, 10.3472, 12.0873], [18.1082, 8.007, 12.0893], [19.7947, 11.0831, 14.8937], [4.3377, 7.4062, 14.888], [9.4531, 4.2121, 12.0637], [7.7732, 1.8761, 12.0813], [9.514, 4.9616, 14.8889], [7.7664, 1.2801, 14.8834], [9.493, 10.3767, 12.0899], [7.7608, 8.031, 12.0883], [9.4714, 11.146, 14.8814], [7.7854, 7.4363, 14.8808], [12.9342, 4.2284, 12.0883], [11.1962, 1.8928, 12.0878], [12.6757, 4.9887, 14.8783], [11.2054, 1.252, 14.8817], [12.9575, 10.3256, 12.0918], [11.2122, 8.0347, 12.0872], [13.0676, 11.0329, 14.8968], [11.1626, 7.4546, 14.8839], [16.383, 10.3224, 12.0805], [14.6666, 7.977, 12.1044], [16.319, 11.0408, 14.8925], [14.6702, 7.2906, 14.9059], [0.7613, 1.2754, 14.8328], [2.5231, 2.658, 16.4371]]}}}, "across [010]": {"the hops in one period of r²SCAN's route, each in some orientation and sense": [4, 1], "limiting hop": {"r²SCAN": 4, "PBEsol": 4, "RPBE": 4}, "form 1 isn't on this route, whose barrier from its own lowest form is, in eV": {"PBEsol": 0.56, "RPBE": 0.38}, "each method's limiting saddle over the plain Pd adatom on (100), eV": {"PBEsol": 0.56, "RPBE": 0.36}, "activation energy, with its formation, eV": {"r²SCAN": 1.0}, "rates": {"r²SCAN unstable mode, i THz": 1.0, "r²SCAN Vineyard prefactor from form 1, in the fixed cell, THz": 9.6, "log10 of the passages over one such saddle each way, per second, over the number of defects in the lowest form": {"100 °C": {"r²SCAN": 4.2, "PBEsol": 4.5, "RPBE": 5.8, "spread": 1.6}, "300 °C": {"r²SCAN": 7.3, "PBEsol": 7.5, "RPBE": 8.3, "spread": 1.0}, "400 °C": {"r²SCAN": 8.1, "PBEsol": 8.3, "RPBE": 9.0, "spread": 0.9}}}, "log10 of the defect's own diffusion coefficient at 300 °C, in cm²/s": {"r²SCAN": -7.5, "PBEsol": -7.1, "RPBE": -6.9}, "limiting saddle, in r²SCAN": {"moving atoms": [{"element": "Pd", "off the straight line": 0.18, "neighbours": {"Si": "1 at 2.30, 1 at 2.39, 1 at 2.45", "Pd": "1 at 2.70, 1 at 2.72, 1 at 2.87, 1 at 2.89"}, "Bader charge": -0.61}, {"element": "Pd", "off the straight line": 0.96, "neighbours": {"Si": "1 at 2.37, 1 at 2.45, 1 at 2.51, 1 at 2.56", "Pd": "1 at 2.70, 1 at 2.85, 1 at 2.90"}, "Bader charge": -0.51}, {"element": "Pd", "off the straight line": 0.47, "neighbours": {"Si": "1 at 2.28, 1 at 2.35, 1 at 2.47", "Pd": "1 at 2.72, 1 at 2.95"}, "Bader charge": -0.69}, {"element": "Si", "off the straight line": 0.27, "neighbours": {"Si": "1 at 2.33, 1 at 2.53", "Pd": "2 at 2.45, 1 at 2.73, 1 at 2.96"}, "Bader charge": 0.28}, {"element": "Si", "off the straight line": 0.42, "neighbours": {"Pd": "1 at 2.28, 1 at 2.36, 1 at 2.47, 1 at 2.91", "Si": "1 at 2.71, 1 at 2.95"}, "Bader charge": 0.7}], "structure": {"elements, in order": "Si24Pd32Si32Pd33", "positions": [[14.6627, 5.6875, 7.4988], [2.5875, 2.6223, 8.3258], [14.6627, 3.5083, 10.2904], [4.3126, 5.6875, 7.4988], [6.0376, 2.6223, 8.3258], [4.3126, 3.5083, 10.2904], [18.1127, 11.818, 7.4988], [6.0376, 8.7528, 8.3258], [18.1127, 9.6388, 10.2904], [7.7626, 5.6875, 7.4988], [9.4876, 2.6223, 8.3258], [7.7626, 3.5083, 10.2904], [7.7626, 11.818, 7.4988], [9.4876, 8.7528, 8.3258], [7.7626, 9.6388, 10.2904], [11.2126, 5.6875, 7.4988], [12.9377, 2.6223, 8.3258], [11.2126, 3.5083, 10.2904], [11.2126, 11.818, 7.4988], [12.9377, 8.7528, 8.3258], [11.2126, 9.6388, 10.2904], [14.6627, 11.818, 7.4988], [16.3877, 8.7528, 8.3258], [14.6627, 9.6388, 10.2904], [2.5875, 4.2367, 6.5], [14.6627, 1.8939, 6.5331], [16.3877, 4.9591, 9.2916], [0.8625, 1.1714, 9.3247], [6.0376, 4.2367, 6.5], [4.3126, 1.8939, 6.5331], [6.0376, 4.9591, 9.2916], [4.3126, 1.1714, 9.3247], [6.0376, 10.3672, 6.5], [18.1127, 8.0244, 6.5331], [19.8377, 11.0896, 9.2916], [4.3126, 7.3019, 9.3247], [9.4876, 4.2367, 6.5], [7.7626, 1.8939, 6.5331], [9.4876, 4.9591, 9.2916], [7.7626, 1.1714, 9.3247], [9.4876, 10.3672, 6.5], [7.7626, 8.0244, 6.5331], [9.4876, 11.0896, 9.2916], [7.7626, 7.3019, 9.3247], [12.9377, 4.2367, 6.5], [11.2126, 1.8939, 6.5331], [12.9377, 4.9591, 9.2916], [11.2126, 1.1714, 9.3247], [12.9377, 10.3672, 6.5], [11.2126, 8.0244, 6.5331], [12.9377, 11.0896, 9.2916], [11.2126, 7.3019, 9.3247], [16.3877, 10.3672, 6.5], [14.6627, 8.0244, 6.5331], [16.3877, 11.0896, 9.2916], [14.6627, 7.3019, 9.3247], [2.6155, 0.4302, 11.1897], [14.6496, 5.6055, 13.0686], [2.8042, 2.7009, 14.1205], [15.0535, 4.292, 15.6772], [6.0051, 0.3959, 11.1964], [4.4815, 5.7721, 13.1222], [6.0946, 2.6824, 13.8746], [4.9367, 3.3943, 16.0589], [6.0661, 6.5932, 11.1486], [18.0667, 11.7642, 13.2742], [6.235, 8.937, 14.0238], [18.2126, 9.9016, 15.6389], [9.4477, 0.3648, 11.1717], [7.7597, 5.8014, 13.1013], [9.3373, 2.588, 14.0236], [7.5072, 3.3944, 15.9673], [9.4817, 6.5372, 11.1574], [7.7338, 11.9065, 12.9581], [9.6849, 8.6236, 13.9315], [8.1509, 9.8722, 15.7685], [12.926, 0.4532, 11.1576], [11.1163, 5.5926, 13.2239], [12.7746, 2.5476, 13.8272], [10.9901, 3.5866, 15.742], [12.9553, 6.529, 11.15], [11.2247, 11.4368, 13.7584], [13.0471, 8.6255, 13.9003], [12.6746, 8.6748, 16.3993], [16.4173, 6.5285, 11.1769], [14.6086, 11.7965, 13.0974], [16.4023, 8.5901, 14.0325], [14.8553, 9.356, 15.9583], [2.6763, 4.2544, 12.1822], [14.6602, 1.9482, 12.1173], [17.1535, 4.9879, 15.111], [6.0776, 4.2277, 11.9919], [4.3156, 1.8971, 12.0966], [6.1995, 5.1016, 14.7857], [4.5104, 1.2535, 14.8922], [5.9904, 10.3702, 12.0696], [18.0934, 8.0162, 12.0846], [20.0403, 11.2568, 14.8318], [4.556, 7.5627, 14.8772], [9.4398, 4.2154, 12.0947], [7.7695, 1.8787, 12.0784], [9.1904, 4.913, 14.9246], [7.6555, 1.2016, 14.8951], [9.6319, 10.3768, 12.1563], [7.8009, 8.081, 12.0817], [10.6582, 9.8683, 15.6966], [7.8672, 7.5348, 14.9037], [12.8545, 4.2052, 12.0567], [11.1354, 1.8492, 12.0689], [12.8977, 4.7582, 14.8478], [11.122, 1.2763, 14.8796], [12.8369, 10.3199, 12.0691], [11.2246, 7.9517, 12.1008], [13.2601, 10.891, 14.9105], [11.3597, 7.2213, 14.9175], [16.3992, 10.3149, 12.1114], [14.6833, 7.9828, 12.1122], [16.2269, 10.985, 14.8788], [14.688, 7.077, 14.9345], [2.1653, -0.3924, 14.8325], [0.7873, 1.9428, 15.0704]]}}}}, "in a cell of 90 sites, which isn't used": {"effective formation energy, eV": {"PBEsol": -0.19, "RPBE": -0.09}, "migration barrier, eV": {"along [010]": {"PBEsol": 1.04, "RPBE": 0.84}, "across [010]": {"PBEsol": 1.52, "RPBE": 1.23}}}, "for reference, copper's adatom on (111), calculated alike": {"migration barrier, eV": {"r²SCAN": 0.05, "PBEsol": 0.05, "RPBE": 0.05}, "activation energy, with its formation, eV": {"r²SCAN": 0.94, "PBEsol": 0.99, "RPBE": 0.75}}, "doubts": ["In r²SCAN the Pd vacancy on (100) forms for under 0.15 eV, so in equilibrium this face wouldn't stay as it was cut.", "In r²SCAN the Si vacancy on (100) forms for under 0.15 eV, so in equilibrium this face wouldn't stay as it was cut.", "Some of these results are doubtful; see the notes after them."], "notes_on_the_results": {"doubts": ["The potential's search left paths untried or unsettled that might be lower across [010].", "On the potential it also had a lower form that was too wide, deep or tangled to be followed.", "That may come from the cell, or from a form or route that one search missed.", "We chose this cut among ideal ones. ", "In r²SCAN the Si adatom on (100) forms for under 0.15 eV, so in equilibrium this face wouldn't stay as it was cut."]}, "run_times": ["r²SCAN relaxation of the crystal, and its stresses in each functional, in the DFT code (8 atoms): 150 s on 16 vCPUs (AMD EPYC).", "r²SCAN relaxation of the clean face in the DFT code (15 atoms): 38 s on 16 vCPUs (Intel Xeon).", "r²SCAN relaxation, 42 runs (90 to 121 atoms): 9 to 22 s each on one H100.", "r²SCAN single point, with a search for lower electronic states, in the DFT code, 44 runs (90 to 121 atoms): 21 to 37 s each on one H100.", "PBEsol single point, with a search for lower electronic states, in the DFT code, 44 runs (90 to 121 atoms): 14 to 34 s each on one H100.", "RPBE single point, with a search for lower electronic states, in the DFT code, 45 runs (90 to 121 atoms): 15 to 35 s each on one H100.", "r²SCAN vibrations in the DFT code, 2 runs (90 to 120 atoms): 37 to 66 s each on one H100.", "search for forms and paths on a learned potential, 2 runs (91 to 121 atoms): 6,211 to 7,653 s each on 16 vCPUs (AMD EPYC, Intel Xeon).", "r²SCAN single points on proposed structures in the DFT code, 15 runs (91 to 121 atoms): 9 to 17 s each on one H100.", "r²SCAN climbing-image elastic band in the DFT code, 56 runs (91 to 121 atoms): 21 to 68 s each on one H100.", "r²SCAN vibrations, for some of the atoms, in the DFT code, 32 runs (91 to 121 atoms): 69 to 151 s each on one H100.", "r²SCAN single point, with a search for lower electronic states, in the DFT code, 9 runs (121 atoms): 777 to 1,612 s each on 16 vCPUs (AMD EPYC 9755, Intel Xeon, Intel Xeon 6975P-C, Intel Xeon Platinum 8488C).", "PBEsol single point, with a search for lower electronic states, in the DFT code, 9 runs (121 atoms): 241 to 1,001 s each on 16 vCPUs (AMD EPYC, AMD EPYC 9755, Intel Xeon, Intel Xeon Platinum 8259CL, Intel Xeon Platinum 8488C).", "RPBE single point, with a search for lower electronic states, in the DFT code, 8 runs (121 atoms): 355 to 1,054 s each on 16 vCPUs (AMD EPYC, AMD EPYC 9755, Intel Xeon, Intel Xeon 6975P-C, Intel Xeon Platinum 8488C).", "search for forms and paths on a learned potential (121 atoms): 4,901 s on 32 vCPUs (AMD EPYC)."]}